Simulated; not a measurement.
{"formula": "Na2Mn2As2O", "space_group": "I4/mmm", "property": "relaxed structure and formation energy", "method": {"name": "r²SCAN", "program": "dft", "known_error": "On magnetic metals in our tests, it missed measured formation enthalpies by 0.08 eV per atom and volumes by 2% on average. Its competing phases and elements may have used any of our builds. Put on one zero, their energies agreed within 0.13 meV per atom in nine of ten, but about one magnetic run in fifty ended in another state."}, "notes": ["A learned potential took the relaxation's first steps, and DFT finished it. No distortion of lower symmetry was looked for, except any that an order of spins or orbitals brings, so the crystal may be unstable against one.", "The hull is built from a list of measured and predicted phases of these elements, in the same method. Most of those were relaxed by a learned potential and then loosely by DFT, which in a few left the potential's cell as it was.", "In our tests the cohesive energies of 22 transition metals missed by 0.4 eV per atom on average, and a compound carries its elements' errors in proportion.", "The states at the Fermi level are averaged over about 0.1 eV.", "Our list of phases has no other structure of this formula, so none was compared.", "r²SCAN can give a metal moments that are too large, or that the real one lacks, and can choose the wrong order."], "values": {"formation_energy_eV_per_atom": -0.932, "energy_above_hull_meV_per_atom": 102, "cohesive_energy_eV_per_atom": 3.39, "band_gap_eV": 0.0, "states_at_fermi_level_per_eV_per_atom": 0.29, "unenhanced_sommerfeld_coefficient_mJ_per_K2_per_mol_of_atoms": 0.68, "density_g_per_cm3": 4.34, "volume_Å3_per_atom": 17.59, "magnetic_order": "antiferromagnetic", "kind_of_order_is_decided_in_this_method": true, "net_moment_μB_per_formula_unit": 0.0, "dimensions_of_bonding": 3, "is_polar": false, "nearest_neighbours_Å": {"Mn–O": 2.06, "Na–O": 2.49, "Mn–As": 2.65}, "neighbours": {"Na": "1 O at 2.49 Å and 5 As (4 at 3.03 and 1 at 3.07 Å) [NaOAs₅ octahedron, angles 74 to 106°]", "Mn": "2 O at 2.06 Å (180° apart), 4 As at 2.65 Å and 4 Mn at 2.92 Å [MnO₂As₄ octahedron, angles 78 to 102°]", "As": "4 Mn at 2.65 Å and 5 Na (4 at 3.03 and 1 at 3.07 Å)", "O": "4 Mn at 2.06 Å and 2 Na at 2.49 Å"}, "shortest_distances_of_other_pairs_Å": {"Na–Mn": 3.24, "Na–Na": 3.68}, "lowest_mixture_of_other_formulas": [{"formula": "NaMnAs", "space_group": "P4/nmm", "share_of_atoms": 0.612, "formation_energy_eV_per_atom": -0.683, "structure_is_from": "the Materials Project"}, {"formula": "NaMnO2", "space_group": "Pmmn", "share_of_atoms": 0.286, "formation_energy_eV_per_atom": -2.074, "structure_is_from": "the Materials Project"}, {"formula": "NaAs7", "space_group": "I4_1/acd", "share_of_atoms": 0.082, "formation_energy_eV_per_atom": -0.171, "structure_is_by_analogy": true}, {"formula": "MnAs", "space_group": "P6_3/mmc", "share_of_atoms": 0.02, "formation_energy_eV_per_atom": -0.446, "structure_is_from": "the Materials Project"}], "energy_above_that_mixture_meV_per_atom": 102}, "structure": {"cell": {"a": 4.125, "c": 14.47}, "sites": [["Na", "4e", 0, 0, 0.1724], ["Mn", "4c", 0, 0.5, 0], ["As", "4e", 0, 0, 0.3847], ["O", "2a", 0, 0, 0]], "relaxed_in": "r²SCAN", "before_relaxation": {"source": "a calculated one from the Alexandria database", "space_group": "I4/mmm", "cell": {"a": 4.305, "c": 14.502}, "sites": [["Na", "4e", 0, 0, 0.1712], ["Mn", "4c", 0, 0.5, 0], ["As", "4e", 0, 0, 0.3824], ["O", "2a", 0, 0, 0]]}}, "notes_on_the_results": {"notes": ["Through its 5 As and 1 O, Na shares faces with 4 Mn, edges with 8 Na, and corners with 5 Na (Na–O/As–Na 148 to 180°) and 12 Mn. Through its 4 As and 2 O, Mn shares faces with 4 Na and 4 Mn, edges with 2 Mn, and corners with 12 Na and 2 Mn (Mn–O–Mn 180°).", "The formation energy is relative to bcc Na, antiferromagnetic δ-Mn (lower in r²SCAN than its usual form), black As (not its usual form) and O₂ molecules.", "The relaxed crystal is itself among the listed phases, one from Alexandria.", "In its magnetic order, a distortion shifts atoms by up to 0.02 Å, which is averaged out in the structure that is given. Before that averaging, Mn has 2 O at 2.04 and 2.08 Å.", "Its electrons could fill whole bands, but these overlap the next by at least 0.76 eV."]}, "run_times": {"relaxation_and_ground_state": ["The learned potential PET-OMat, first guess at the structure, which DFT may not use (7 atoms): 13 s on 4 vCPUs (AMD EPYC).", "r²SCAN single point, 8 runs (spin-polarised): from 8 s (7 atoms, 64 k-points) to 38 s (7 atoms, 800 k-points) on 4 vCPUs (Intel Xeon), summing to 2.8 min.", "r²SCAN single point, 7 runs (spin-polarised): from 8 s (14 atoms, 200 k-points, light settings) to 78 s (28 atoms, 200 k-points) on 16 vCPUs (Intel Xeon), summing to 3.5 min.", "r²SCAN relaxation, 3 runs (spin-polarised): from 13 s (7 atoms, 288 k-points, 6 steps) to 43 s (28 atoms, 80 k-points, 5 steps) on 16 vCPUs (Intel Xeon), summing to 71 s.", "r²SCAN single point with band energies (28 atoms, 200 k-points, bands at 152 k-points, spin-polarised): 2.9 min on 16 vCPUs (Intel Xeon).", "Together these used 2.2 vCPU-hours."]}}